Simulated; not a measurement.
{"formula": "MoFe2P12", "space_group": "Pbcn", "property": "point defect", "of": {"defect": "S on P's site", "site": ["P", "8d", 0.2025, 0.0315, 0.5002]}, "method": {"name": "HSE06 supercell at one k-point, with the atoms held where r²SCAN left them after a search in PBEsol, and corrected for its size", "program": "VASP 6.6.1, with our DFT code for the band gap and the permittivities, and pydefect 0.10.1 for the correction"}, "notes": ["Only the nearest neighbours are listed, so longer bonds may be left out.", "A shallow level's depth isn't the hybrid's own, since the model takes its mass and permittivity from the study in r²SCAN. HSE06 may make the gap of a non-magnetic compound of Fe far too wide, as it does pyrite's by over 1 eV, so levels may lie nearer one edge or both than is given.", "The remaining notes are on the crystal's structure and ground state.", "r²SCAN puts the magnetic metals Cr, Fe and Co too low in energy beside many of their compounds, so one that has been made can seem unstable, most of all where that element is among its competing phases."], "caution": "Some of these results are doubtful; see the notes after them.", "values": {"host_band_gap_eV": 0.64, "stable_charges": [1, 0], "further_charges_may_be_stable": true, "transition_levels": [{"charges": "+1/0", "above_valence_band_eV": 0.62, "below_conduction_band_eV": 0.01, "kind": "shallow donor"}]}, "structure": {"cell": {"a": 13.734, "b": 5.676, "c": 11.102}, "sites": [["Mo", "4c", 0, 0.1001, 0.25], ["Fe", "8d", 0.1505, 0.3961, 0.5417], ["P", "8d", 0.0081, 0.2461, 0.6012], ["P", "8d", 0.0872, 0.4381, 0.3559], ["P", "8d", 0.0917, 0.235, 0.0609], ["P", "8d", 0.1686, 0.016, 0.8044], ["P", "8d", 0.1893, 0.3807, 0.7295], ["P", "8d", 0.2025, 0.0315, 0.5002]], "relaxed_in": "r²SCAN", "starting_structure": "a measured one from the Crystallography Open Database"}, "ground_state": {"method": "r²SCAN", "program": "our DFT code", "energy_above_hull_meV_per_atom": 3, "magnetic_order": "none"}, "notes_on_the_results": {"notes": ["Charges from +1 to −1 were calculated, in a supercell of 120 atoms whose images lie 11.4 Å apart. There, at one mean-value k-point, away from Γ, VASP relaxed twelve defect structures with PBEsol, and then, with r²SCAN, the best at each charge that the defect held. A relaxation stops, often at its first step in the second functional, once it is predicted to gain under 4 meV more in the first or 8 meV in the second, and that gain is counted. One that runs out of steps may have up to 50 meV left. The size correction (after Kumagai and Oba) uses a static permittivity of 23 to 24 by axis, from our DFT code's perturbation theory with r²SCAN. That functional gives this crystal a direct gap of only 0.53 eV, so the permittivity is a rough one, from a coarse k-mesh that avoids the points of high symmetry. Of three sites it is on the one that is lowest at a charge of +1, by 0.02 and 0.46 eV in PBEsol. Its other charges were started only there, and on another site its levels may differ. Of the six sites that P has, only three were calculated.", "VASP then ran HSE06 on two of the defect's structures and on the perfect cell, with the atoms held. Those are the states that were stable in r²SCAN or might become so, and the hybrid hasn't tested any other charge. The valence-band top is the perfect cell's highest level, moved by r²SCAN's step from its k-point to the true top, and the gap of 0.6 eV is HSE06's by our DFT code.", "As the Fermi level rises through the gap, the defect's charge goes from +1 to 0. (+1/0) is shallow: no deeper state of its electron was found, and a hydrogen-like model with a calculated band mass of 0.61 free-electron masses binds it by roughly 0.015 eV. No negative state was found to be stable in the gap.", "Counting from the valence-band top, the study from r²SCAN's energies, in the same gap, has (+1/0) shallow, about 0.015 eV from the conduction-band bottom by a hydrogen-like model.", "At a charge of +1, it has 2 Fe at 2.20 to 2.23 Å and 2 P at 2.25 to 2.29 Å, where P had 2 Fe at 2.21 to 2.24 Å and 2 P at 2.24 Å.", "In HSE06 some of the charge is in a band at a charge of 0, so that state is left out.", "This method can miss carriers that trap themselves on low-spin Co in its oxides, so it may miss one on Fe here, and a shallow level may in truth be deep. At a charge of −1 the extra electrons spread widely from each of the search's usual starting structures that settled in PBEsol, whose conduction band lies too low. So four distorted starting structures were relaxed again at a k-point where that band lies 0.35 eV higher. None gave a settled structure with those electrons localised in the gap. A DX centre isn't ruled out.", "These further numbers aren't settled. A state at a charge of 0 isn't counted, since some of the charge is in a band. If it is counted, then by HSE06's own states, at +1 and 0, (+1/0) lies 0.12 eV inside the conduction band. The energy of so spread an electron depends on the cell. At its one k-point, the perfect crystal's lowest empty level lies 0.36 eV above the conduction-band bottom, and the electron gains up to 0.08 eV by exchange with itself.", "The remaining notes are on the crystal's structure and ground state.", "In r²SCAN, a gap as narrow as this crystal's is often half the real one, or less."], "on_the_method": {"known_error": "Twenty donors' levels were 0.13 eV from measured ones on average, but the eight deeper than 0.1 eV were 0.3 off and the worst 1.2."}}, "run_times": {"this_property": ["Our DFT code, r²SCAN single point (60 atoms, 12 k-points): 29 s on 4 vCPUs (AMD EPYC).", "Our DFT code, HSE06 single point with band energies (60 atoms, 8 k-points, bands at 2 k-points): 6.2 min on 32 vCPUs (AMD EPYC).", "Our DFT code, r²SCAN single point with band energies (60 atoms, 45 k-points, bands at 4 k-points): 18 s on 16 vCPUs (AMD EPYC).", "Our DFT code, r²SCAN DFPT permittivity and Born charges with their ground state (60 atoms, 12 k-points): 30 min on 16 vCPUs (AMD EPYC).", "Our DFT code, r²SCAN DFPT Γ-point phonons with their ground state (60 atoms, 12 k-points): 11 h on 16 vCPUs (AMD EPYC).", "pydefect, finite-size charge corrections, 12 runs: 2 to 4 s each on 4 vCPUs (AMD EPYC), summing to 30 s.", "Its runs, timed or not, include those on the perfect crystal, and the semilocal search for the defect's structures."]}}